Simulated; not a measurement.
{"film": "amorphous Ga–Zn oxide (Ga:Zn = 2:1)", "defect": "one added H", "method": "Plane-wave PAW DFT in VASP 6.6.1, with the potentials In_d, Ga_d_GW, Zn, O and H, at 450 eV, in a periodic amorphous cell of about 72 metal atoms, made self-consistent at the one k-point (¼, ¼, ¼). Each run begins with a rough one in PBEsol, which in a charged cell gives a BRMIX warning, as it starts from neutral atoms. Every run is a single point at a structure that r²SCAN relaxed in our DFT code, in a cell that a learned potential had quenched. A defect's structure is a minimum from a search about one site. It needn't be the lowest there, nor its charge the stable one. The cell has one defect for about 100 O, and a uniform background cancels any charge. Its O are matched to the perfect film's by the least movement, which also names any vacant site, and a distance from the defect is from the nearest of that site and its H. r²SCAN and LAK are meta-GGAs, and HSE06 is a screened hybrid. A quadrupole coupling, as NMR sees it, is C_Q = eQV_zz/h, where V_zz is the largest principal value in size of the electric field gradient at the nucleus, with the atoms at rest and no spin. η is that tensor's asymmetry, from 0 to 1, and near 1 the sign of C_Q means little. Q is 2.85783 for ²H, −25.58 for ¹⁷O, 772 for ¹¹⁵In, 107 for ⁷¹Ga and 122 for ⁶⁷Zn, in mb (Pyykkö, Mol. Phys. 116, 1328, 2018), the last good to 8%. The cores are frozen, so their polarisation is left out. The atoms described are any H, any hydroxyl's O, the nearest metal to any H on metal and, where electrons are trapped, the nearby metal or pair of metals whose spheres gain most s electrons in r²SCAN. Beside an H, those must also match the metals that hold the electrons in our DFT code. If that leaves no O or no metal, the most changed one is added, which is that within 4 Å whose 1s level the defect moves most, up or down. In, Ga and Zn count as bonded to O within 2.65, 2.35 and 2.5 Å, and to H within 2.45, 2.2 and 2.25, and H to O within 1.3.", "film's_making": "The film is modelled by 8 cubic, periodic and stoichiometric cells of 168 atoms, with no surface and no hydrogen of their own. A learned potential cooled each from a melt, at 10 K/ps from 1,900 to 700 K, at no pressure. r²SCAN relaxed the cells to zero pressure, though a cube keeps a shear stress of about 1 GPa, and aged them: it put a vacancy (neutral, and +2) or a proton at each O, or a hydride beside each metal atom, relaxed, undid that and relaxed again, and kept any form that was over 0.04 eV lower with no O–O or metal–metal bond. A wider search can still find lower ones. A sputtered or ALD film isn't made so, and its structure may differ.", "known_errors": "Against PySCF's r²SCAN with all electrons in 11 small molecules, the gradients at In, Ga and Zn were on average 10 to 12% too small with the usual potentials, and 2 to 4% with semicore ones, which free the next s and p shells. With either they were about 4% too small at O, and 3% too large at H. In four cells of amorphous InGaZnO₄, semicore potentials raised In's by 10%, Ga's by 9% and Zn's by 4%. No value here is corrected for that. In five defects' cells with the usual potentials, a cutoff of 600 eV or four k-points moved an element's in r²SCAN by under 1% on average. No larger cell was tried, and no second code has repeated a film.", "lab_check": "Against seven measured couplings of Zn, Ga and O in crystalline oxides and hydroxides, r²SCAN's median miss was 20%, which misses our bar of 15%, LAK's 20% and HSE06's 18%. r²SCAN's were 20 to 26% too small at three Ga, 43% at the one Zn, and up to 17% too large at three O. With semicore potentials, which we tried afterwards, its median miss was 18%. We found none at In or H, or in a film.", "series": "Quadrupole couplings: added H atoms in amorphous Ga–Zn oxide (Ga:Zn = 2:1)", "cell": {"name": "cell 1, site 101", "atoms_with_no_defect": "Ga48 Zn24 O96", "side_Å": 12.83, "film's_density_g/cm³": 5.08}, "charge": "−1", "hydrogen_is": "a hydroxyl", "atoms_within_4_Å_of_the_defect_or_described_below,_by_their_numbers_in_this_cell,_xyz_in_Å": "H 168: 0.00 0.00 0.00; O 132: -0.54 -0.80 0.00; O 119: -0.47 2.28 -0.26; O 101: -0.46 0.47 2.35; Ga 18: -2.29 -0.42 -0.87; Ga 42: -0.94 -1.34 1.92; Zn 67: -1.57 1.68 1.28; O 76: 0.43 0.62 -2.57; Zn 48: -1.20 1.57 -1.91; O 103: 2.67 -0.58 -1.16; O 77: -2.89 0.21 0.80; Ga 12: 2.13 1.02 -1.96; O 136: -1.25 -3.02 1.05; O 167: 3.13 1.25 1.16; Ga 26: 0.19 -0.99 -3.45; Ga 46: 3.54 -0.39 0.48; Ga 24: 0.87 3.52 -0.30; O 98: 0.73 -2.53 -2.65; O 92: -2.77 -2.14 -1.34; O 142: 2.32 2.72 -1.18; O 149: 2.94 -1.76 1.57; O 144: 0.44 -2.33 2.95; Ga 40: 2.45 -2.41 -1.74; O 116: 1.83 -3.39 -0.24; Ga 41: 0.20 -3.92 0.28", "about_this_form": ["A wider search in r²SCAN has since found a lower form at this site and charge.", "Its H is bonded as at charge +1, and metals nearby trap the two further electrons. Except in Ga-rich films with no In, such forms nearly always lie over their site's form at +1 in HSE06, even with the Fermi level at the conduction edge.", "The film doesn't go back once this defect is undone, so its changes include a lasting rearrangement."], "nuclei": [{"nucleus": "²H of atom 168", "is": "a hydroxyl's H", "neighbours_(and_how_many_O_each_metal_has)": "nearest O at 0.967 and 2.35 Å; its O has Ga at 2.00 Å (3 O), Ga at 2.03 Å (5 O)", "C_Q_MHz": {"r²SCAN": 0.296, "LAK": 0.296, "HSE06": 0.298}, "η": {"r²SCAN": 0.04, "LAK": 0.04, "HSE06": 0.04}}, {"nucleus": "¹⁷O of atom 132", "is": "a hydroxyl's O", "neighbours_(and_how_many_O_each_metal_has)": "Ga at 2.00 Å (3 O), Ga at 2.03 Å (5 O); H at 0.967 Å", "from_the_defect_Å": 0.97, "in_the_perfect_film": "Ga at 1.79 Å (4 O), Zn at 1.88 Å (4 O), Zn at 1.89 Å (4 O)", "moved_from_there_Å": 3.19, "in_the_perfect_film_in_r²SCAN": {"C_Q_MHz": 5.0, "η": 0.68}, "C_Q_MHz": {"r²SCAN": -6.35, "LAK": -6.59, "HSE06": -6.37}, "η": {"r²SCAN": 0.94, "LAK": 0.85, "HSE06": 0.94}}, {"nucleus": "⁷¹Ga of atom 18", "is": "a metal with a share of the trapped electrons", "neighbours": "O at 1.84, 1.88 and 2.00 Å; nearest metal Zn at 2.49 Å", "from_the_defect_Å": 2.49, "in_the_perfect_film": "O at 1.79, 1.83, 1.86 and 1.95 Å; nearest metal Ga at 3.05 Å", "moved_from_there_Å": 1.12, "s_electrons_gained_in_r²SCAN": 0.08, "in_the_perfect_film_in_r²SCAN": {"C_Q_MHz": 15.4, "η": 0.39}, "C_Q_MHz": {"r²SCAN": 22.7, "LAK": 23.8, "HSE06": 23.9}, "η": {"r²SCAN": 0.37, "LAK": 0.39, "HSE06": 0.36}}, {"nucleus": "⁶⁷Zn of atom 48", "is": "a metal with a share of the trapped electrons", "neighbours": "O at 1.94, 1.97 and 1.99 Å; nearest metal Ga at 2.49 Å", "from_the_defect_Å": 2.74, "in_the_perfect_film": "O at 1.88, 1.91, 1.94 and 1.99 Å; nearest metal Zn at 2.89 Å", "moved_from_there_Å": 0.24, "s_electrons_gained_in_r²SCAN": 0.06, "in_the_perfect_film_in_r²SCAN": {"C_Q_MHz": 14.2, "η": 0.83}, "C_Q_MHz": {"r²SCAN": 11.6, "LAK": 11.8, "HSE06": 12.0}, "η": {"r²SCAN": 0.34, "LAK": 0.42, "HSE06": 0.48}}], "other_atoms_within_4_Å": {"columns": "the atom (and its neighbours), its distance from the defect in Å, C_Q in MHz in the perfect film in r²SCAN, the same here in r²SCAN, LAK and HSE06, and η here in r²SCAN", "rows": ["O 119 (GaZn2) 2.35 5.13 4.72 4.40 4.87 0.90", "O 101 (Ga2Zn) 2.44 5.51 5.07 4.72 5.23 0.40", "Ga 42 (5 O, was 4 O) 2.52 22.5 24.0 24.2 24.6 0.44", "Zn 67 (4 O) 2.63 15.9 -14.0 -14.2 -14.5 0.87", "O 76 (Ga2Zn) 2.67 5.37 5.30 4.92 5.48 0.39", "O 103 (Ga3) 2.96 6.44 6.44 5.96 6.67 0.32", "O 77 (Ga2Zn) 3.00 5.15 4.93 4.64 5.08 0.54", "Ga 12 (4 O) 3.07 -9.3 -8.3 -8.3 -8.6 0.79", "O 136 (Ga3) 3.43 5.35 5.05 4.80 5.16 0.26", "O 167 (Ga2Zn) 3.57 4.90 4.72 4.39 4.89 0.73", "Ga 26 (4 O) 3.59 14.7 -13.9 -14.0 -14.5 0.75", "Ga 46 (4 O) 3.60 -6.0 -6.2 -6.3 -6.4 0.91", "Ga 24 (4 O) 3.64 -19.1 -18.8 -18.8 -19.7 0.88", "O 98 (Ga2Zn) 3.73 4.16 4.46 4.24 4.55 0.62", "O 92 (Ga2Zn) 3.74 6.51 6.03 5.62 6.20 0.40", "O 142 (Ga2Zn) 3.76 -3.85 -3.77 -3.60 -3.92 0.77", "O 149 (Ga3) 3.77 6.71 6.76 6.34 6.96 0.20", "O 144 (Ga3) 3.79 5.56 5.54 5.17 5.75 0.63", "Ga 40 (5 O) 3.85 -14.0 14.8 14.8 15.1 0.73", "O 116 (Ga3) 3.86 5.31 5.41 4.97 5.63 0.38", "Ga 41 (4 O) 3.94 -18.4 20.7 20.7 21.5 0.93"]}, "run_times": ["r²SCAN ground state, with core levels and field gradients, in VASP, 2 runs (168 to 169 atoms): 550 to 715 s each on 16 vCPUs (AMD EPYC, Intel Xeon).", "LAK ground state, with core levels and field gradients, in VASP (169 atoms): 539 s on 16 vCPUs (Intel Xeon).", "HSE06 ground state, with core levels and field gradients, in VASP (169 atoms): 3,163 s on 16 vCPUs (AMD EPYC)."]}